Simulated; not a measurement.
{"formula": "Cs2RbInF6", "space_group": "Fm-3m", "property": "orbital make-up of the electronic states", "method": {"name": "r²SCAN, with Löwdin's projections of the states", "program": "our DFT code", "known_error": "In our tests on 61 crystals, our DFT code and VASP agreed within 0.05 eV on a centre and 1 point on a share nine times in ten, but another choice of orbitals often changes a share by 10 to 60% of itself, and typically moves a centre by 0.1 eV, or by 0.3 for an early metal's d and 0.7 for a metal's p."}, "notes": ["Our DFT code projects the states on free atoms' orbitals, made orthogonal by Löwdin's method, and our own script averages over energy, so counts and shares are approximate.", "A shell's centre is the mean energy of the middle 80% of its filled states, over all its element's atoms, and its marks are the means around their 10% and 90% points. Its count includes its share of the bonds, so a formally empty shell has one too.", "What a shell has below the lowest energy that is counted, as in the 2s bands of N, O and F, is left out, so its count can be short.", "Energies are from the valence-band top, and states are counted down to −12 eV, or −17 for Cs 5p, Rb 4p and In 5s. A shell may have gaps between its marks, so its centre is a mean and needn't be a level. Weight in a distant band can pull a mark far out, and the centre too.", "The shares of the highest filled and the lowest empty state are means over any states that are degenerate with them. Those within 0.3 eV can differ, since a flatter band nearby can outweigh that state.", "The empty d shell of Cs isn't projected on, so the other atoms' shares take in part of that weight.", "These states are calculated without spin–orbit coupling, which would split Cs 5p, In 5p and Rb 4p.", "The remaining notes are on the crystal's structure and ground state.", "The gap of a halide in r²SCAN is typically 25 to 35% too narrow, by our tests."], "caution": "Some of these results are doubtful; see the notes after them.", "structure": {"cell": {"a": 9.464}, "sites": [["Cs", "8c", 0.25, 0.25, 0.25], ["Rb", "4a", 0, 0, 0], ["In", "4b", 0.5, 0.5, 0.5], ["F", "24e", 0.2804, 0, 0]], "relaxed_in": "r²SCAN", "starting_structure": "a calculated one from the Materials Project"}, "values": {"filled_shells": {"Cs 5p": {"electrons_per_atom": 5.9, "centre_eV": -4.81, "lower_mark_eV": -5.0, "upper_mark_eV": -4.6}, "Rb 4p": {"electrons_per_atom": 6.0, "centre_eV": -6.59, "lower_mark_eV": -6.6, "upper_mark_eV": -5.6}, "In 5s": {"electrons_per_atom": 0.4, "centre_eV": -3.34, "lower_mark_eV": -3.6, "upper_mark_eV": -3.2}, "In 5p": {"electrons_per_atom": 0.6, "centre_eV": -2.01, "lower_mark_eV": -4.4, "upper_mark_eV": -1.5}, "F 2p": {"electrons_per_atom": 5.7, "centre_eV": -0.8, "lower_mark_eV": -2.3, "upper_mark_eV": -0.2}}, "shares_within_0.3_eV_of_the_valence_band_top_percent": {"F 2p": 95, "the rest": 5}, "shares_within_0.3_eV_of_the_conduction_band_bottom_percent": {"In 5s": 17, "F 2p": 8, "the rest": 75}, "shares_of_the_highest_filled_state_percent": {"F 2p": 91, "the rest": 9}, "shares_of_the_lowest_empty_state_percent": {"In 5s": 15, "F 2p": 7, "the rest": 78}}, "ground_state": {"method": "r²SCAN", "program": "our DFT code", "energy_above_hull_meV_per_atom": 0, "magnetic_order": "none"}, "notes_on_the_results": {"notes": ["The highest energy at which Cs 5p holds most of the states is −4.60 eV, and the next band begins 1.05 eV above that. The highest energy at which Rb 4p holds most of the states is −6.50 eV, and the next band begins 1.45 eV above that.", "The rest of the states lies in shells that aren't named, such as most elements' outer s, or in no orbital, as between the atoms. At the conduction-band bottom it is so large that the named shells are a poor description. Most metals' empty p shells aren't projected on, so their neighbours' counts and shares take in part of that weight."]}, "run_times": {"this_property": ["Our DFT code, r²SCAN single point with density of states (10 atoms, 5×5×5 k-mesh, 10×10×10 k-mesh for the density of states): 6 s on 16 vCPUs (AMD EPYC)."]}}